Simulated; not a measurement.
{"formula": "CuInZrSe2S", "space_group": "Cmcm", "property": "Seebeck coefficient against doping and temperature", "of": {"carriers": "holes"}, "method": {"name": "Boltzmann equation at a constant relaxation time, on HSE06's bands with spin–orbit coupling, as our own script fitted them to its levels and r²SCAN's", "program": "The DFT code and BoltzTraP2 26.3.1", "known_error": "In our tests on 16 doped crystals with gaps under 1 eV in r²SCAN, it missed 66 measured coefficients by 20 μV/K in the median, and nine in ten by under 70. Our checks add no k-points between the lines that a note describes, so a value can occasionally be off by several times what they show, above all where many bands cross near an edge, as in a supercell."}, "notes": ["Each mass is that of one parabolic band with as many holes and the same conductivity or Seebeck coefficient. Those are of the holes alone, and count the undoped crystal's own among them.", "The values without an axis are for grains of all orientations side by side.", "While one sign of carrier conducts, the coefficient depends on how the relaxation time changes with energy, and not on its length. The second set of values has scattering in proportion to the density of states, which in doped crystals missed measurements by more, nearly always falling short, and sometimes had the wrong sign.", "Doping only moves the Fermi level in the static crystal's bands, which is crude at 10²¹ per cm³. Phonon drag and polarons are left out, and whether the crystal can be so doped or so heated isn't calculated.", "The remaining notes are on the crystal's structure and ground state.", "r²SCAN puts Cu's and Ag's filled d levels too high, so such a compound's gap is typically 0.6 to 1.1 eV too narrow, and can close."], "caution": "Some of these results are doubtful; see the notes after them.", "values": {"net_doping_per_cm3": [1e+18, 1e+19, 1e+20, 1e+21], "seebeck_coefficient_microvolt_per_K": {"300 K": [386, 216, 106, 17], "600 K": [536, 344, 176, 47], "900 K": [362, 405, 224, 79]}, "seebeck_coefficient_with_scattering_by_density_of_states_microvolt_per_K": {"300 K": [283, 100, 45, -25], "600 K": [411, 221, 90, -10], "900 K": [408, 298, 134, 11]}, "seebeck_coefficient_by_axis_microvolt_per_K": {"a": {"300 K": [384, 216, 115, 43], "600 K": [547, 358, 193, 90], "900 K": [-21, 418, 257, 127]}, "b": {"300 K": [370, 198, 101, -4], "600 K": [523, 332, 171, 15], "900 K": [534, 395, 212, 43]}, "c": {"300 K": [417, 246, 107, 22], "600 K": [549, 354, 174, 48], "900 K": [536, 409, 220, 73]}}, "conductivity_over_relaxation_time_1e18_per_ohm_m_s": {"300 K": [0.09, 0.83, 6.2, 44], "600 K": [0.068, 0.67, 6.0, 41], "900 K": [0.097, 0.59, 5.5, 39]}, "conductivity_over_relaxation_time_by_axis_1e18_per_ohm_m_s": {"a": {"300 K": [0.048, 0.44, 3.4, 33], "600 K": [0.038, 0.37, 3.5, 35], "900 K": [0.091, 0.37, 3.5, 36]}, "b": {"300 K": [0.15, 1.3, 8.2, 54], "600 K": [0.097, 0.93, 8.0, 47], "900 K": [0.11, 0.78, 7.1, 42]}, "c": {"300 K": [0.077, 0.76, 7.1, 45], "600 K": [0.07, 0.7, 6.6, 42], "900 K": [0.089, 0.62, 5.9, 39]}}, "undoped_seebeck_coefficient_microvolt_per_K": {"600 K": 140, "900 K": 83}, "undoped_seebeck_coefficient_with_scattering_by_density_of_states_microvolt_per_K": {"600 K": 530, "900 K": 338}, "undoped_seebeck_coefficient_by_axis_microvolt_per_K": {"a": {"600 K": -515, "900 K": -377}, "b": {"600 K": 695, "900 K": 517}, "c": {"600 K": 616, "900 K": 490}}, "undoped_conductivity_over_relaxation_time_1e18_per_ohm_m_s": {"600 K": 0.0027, "900 K": 0.073}, "undoped_conductivity_over_relaxation_time_by_axis_1e18_per_ohm_m_s": {"a": {"600 K": 0.0035, "900 K": 0.1}, "b": {"600 K": 0.0025, "900 K": 0.062}, "c": {"600 K": 0.0019, "900 K": 0.051}}, "undoped_carriers_of_each_sign_per_cm3": {"600 K": 2.4e+16, "900 K": 7.3e+17}, "fermi_level_below_the_valence_band_top_eV": {"300 K": [-0.04, 0.03, 0.13, 0.4], "600 K": [-0.17, -0.05, 0.1, 0.39], "900 K": [-0.3, -0.14, 0.05, 0.36]}, "conductivity_mass_in_electron_masses": {"300 K": [0.31, 0.34, 0.45, 0.64], "600 K": [0.41, 0.42, 0.47, 0.68], "900 K": [0.48, 0.48, 0.51, 0.72]}, "seebeck_mass_in_electron_masses": {"300 K": [0.43, 0.51, 0.83, 0.56], "600 K": [0.7, 0.72, 0.84, 0.79], "900 K": [0.8, 0.81, 0.85, 0.91]}, "highest_power_factor_over_relaxation_time_1e10_W_per_m_K2_s": {"300 K": 7.2, "600 K": 20, "900 K": 32}, "doping_at_that_power_factor_per_cm3": {"300 K": 1e+20, "600 K": 2e+20, "900 K": 3e+20}, "seebeck_coefficient_at_that_power_factor_microvolt_per_K": {"300 K": 90, "600 K": 134, "900 K": 152}, "with_a_coefficient_of_at_least_100_microvolt_per_K": {"highest_power_factor_over_relaxation_time_1e10_W_per_m_K2_s": {"300 K": 7.1}, "doping_at_that_power_factor_per_cm3": {"300 K": 1e+20}, "seebeck_coefficient_at_that_power_factor_microvolt_per_K": {"300 K": 101}}, "gap_of_these_bands_eV": 0.79}, "structure": {"cell": {"a": 3.806, "b": 14.279, "c": 9.879}, "sites": [["Cu", "4c", 0, 0.4661, 0.25], ["In", "4c", 0, 0.7334, 0.25], ["Zr", "4a", 0, 0, 0], ["Se", "8f", 0, 0.3688, 0.0506], ["S", "4c", 0, 0.0593, 0.25]], "relaxed_in": "r²SCAN", "starting_structure": "a calculated one from the Open Quantum Materials Database"}, "ground_state": {"method": "r²SCAN", "program": "dft", "energy_above_hull_meV_per_atom": 48, "magnetic_order": "none"}, "notes_on_the_results": {"notes": ["The bands are r²SCAN's, corrected by a fit to HSE06's own levels at 39 k-points. Near the edges the fit misses a point that is left out of it by about 8 meV, on average.", "The bands have a gap of 0.79 eV, against a gap of 0.41 eV in r²SCAN with spin–orbit coupling. HSE06 was made self-consistent on a thin k-mesh, which can widen a narrow gap by about 0.05 eV.", "Within 0.3 eV of their top, the valence bands have maxima at Γ (one valley) and at the zone-boundary point k = (0, 1, 0) (one valley, 0.07 eV lower). Here k is in the reciprocal axes of the conventional cell. Valleys with a barrier of under 15 meV between them count as one. Where two bands cross, the interpolation can make the crossing look like a valley.", "The sums count the calculated bands' states within 1.2 eV of the band edges, with BoltzTraP2's limit on the Fermi function's argument (fd._FD_XMAX) set to 60. For the second set, our script finds the mean squared velocity at each energy in bins of 0.005 meV, on up to eight randomly shifted k-meshes.", "BoltzTraP2 interpolated the bands from 610 k-points that symmetry leaves distinct, and misses further points near the edges by about 1 meV. The crystal's lattice planes lie up to 9.9 Å apart, so each k-point near a band edge was put on a line of 12 across the zone, at right angles to those planes. As a check, the sums were repeated with lines of half as many, and with a Fourier series that is smoother from one line to the next, each time with other random shifts. That changes the given tables of Seebeck coefficients and conductivities by 2% or less, with a coefficient's size taken as at least 86 μV/K and at most 500.", "The undoped crystal's own electrons and holes change the coefficient by 10 μV/K or more up to 10¹⁸ per cm³ at 900 K, and the second set's often at heavier doping and lower temperature too. Those values hang on the gap, and on giving electrons and holes the same relaxation time.", "The undoped values hang on the gap, and the coefficient above all on the assumption that electrons and holes have the same relaxation time. At 600 K they hold only for a perfect crystal, since a real one's defects can outnumber so few carriers. At 300 K so few carriers cross the gap that they aren't given.", "The highest power factor is sought among the dopings of 10¹⁷ to 10²¹ per cm³ that give the coefficient the carriers' own sign, and leave the Fermi level within 0.5 eV of the gap. At 300 K its coefficient is under 100 μV/K in size, so the carriers' own conduction of heat would leave a poor thermoelectric."]}, "run_times": {"this_property": ["r²SCAN+SOC single point with band energies, 8 runs (12 atoms, 80 k-points): from 13 s (bands at 9 k-points) to 43 s (bands at 67 k-points) on 16 vCPUs, summing to 3.5 min.", "Gaussian-process model of a hybrid's correction to the bands, 3 runs: 1 to 2 s each on 4 vCPUs (Intel Xeon), summing to 4 s.", "HSE06+SOC single point with band energies, 3 runs (12 atoms, 20 k-points, light settings): from 48 s to 1.9 min (both of those: bands at 9 k-points) on 32 vCPUs, summing to 3.9 min.", "r²SCAN+SOC single point with band energies, 4 runs (12 atoms, 80 k-points, bands at 91 k-points): 64 to 95 s each on 16 vCPUs (Intel Xeon), summing to 5.1 min.", "BoltzTraP2, band interpolation and Boltzmann transport, 3 runs (12 atoms, 9 bands): from 13 s to 19 s (both of those: 610 irreducible k-points) on 4 vCPUs (Intel Xeon), summing to 50 s.", "BoltzTraP2, band interpolation and search for valleys (12 atoms, 9 bands, 252 irreducible k-points): 6 s on 4 vCPUs (Intel Xeon).", "Together these used 4.4 vCPU-hours."]}}